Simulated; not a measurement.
{"material": "Ni₃Sn₄ on InP(001)", "family": "metallic compounds on III–V and II–VI semiconductors", "design": {"semiconductor": "InP", "face": "(001)", "contact": "Ni3Sn4"}, "name": "Ni₃Sn₄ on InP(001)", "semiconductor": "InP", "semiconductor_face": "(001)", "contact": "Ni3Sn4", "contact_structure": "relaxed from COD 2106093", "contact_space_group": "C2/m", "spin": "none, so any magnetic order is left out", "terminating_element": null, "segregated_element": null, "method": "Periodic cells of alternating semiconductor and contact, each with two interfaces and its own orientation of the contact, which takes the strain. The learned potential PET-MAD chose each cell's endings and arrangement. Our DFT code then relaxed all but the semiconductor's middle in r²SCAN (PAW, 480 eV). A barrier joins r²SCAN's Fermi level to the bulk's HSE06 band edges through the electrostatic potential in that middle, with spin–orbit coupling in the valence edge. It and the interface energy are means of the cell's two interfaces. The interface energy is against the bulk semiconductor and the strained contact, whose strain energy is the learned potential's, at the chemical potentials given, which are in the middle of any range that is left free, and against the pure element for any added atoms. That with no reservoir has each cell at the potentials that favour it least, of those that the two crystals allow. A relaxation has settled once its forces are under 0.12 eV/Å and the next step promises under 0.03 eV, or once they are under 0.35 eV/Å and two steps have gained under 0.03 eV.", "check_against_measurements": {"summary": "This method failed its comparison with measurements on such contacts. Against 47 published barriers of cleanly laid contacts on III–V crystals, nearly all pure metals and two on an antimony-covered face, it was 0.30 eV off (root mean square), and 0.19 eV too low on average. The difference between two contacts on one crystal was 0.22 eV off, which is worse than the 0.17 eV of predicting none, though the difference between two semiconductors under one metal did beat that. These compounds, the ordered alloys and interface energies are unchecked. So these values are this method's, and aren't known to be a real contact's.", "properties": {}}, "notes": ["every interface is clean and at 0 K; the search lets the outer 3 to 4 Å of each crystal mix, which for a reactive metal can take up most or all of the contact, as that may be only 11 Å thick", "the search is short and can miss the lowest arrangement, and the barriers have no image lowering or band bending", "the k-mesh is shifted to leave out the zone's centre, so states at a band's very edge aren't sampled; a negative barrier means that the Fermi level lies in the band, and its size is rough", "VASP supplied the band edges' small steps from the k-mesh to the true extrema, and the spin–orbit shift"], "electron_barrier_eV": 0.4, "hole_barrier_eV": 0.93, "hse06_band_gap_eV": 1.34, "interface_energy_J_per_m2": 0.9, "interface_energy_with_no_reservoir_J_per_m2": 1.09, "values_are": "means over the cells", "cells_without_a_result": 0, "barrier_standard_error_eV": 0.1, "barrier_standard_error_is": "from the difference between a cell's two interfaces", "chemical_potentials_against_the_elements_eV": {"In": -0.38, "P": -0.38, "Ni": -0.29, "Sn": -0.21}, "cells": [{"contact_face": "(001)", "contact_strains_percent": [2.9, 2.8], "area_angstrom2": 104.6, "formula": "In48Ni36P52Sn43", "electron_barrier_eV": 0.29, "hole_barrier_eV": 1.05, "interface_energy_J_per_m2": 0.75, "rough_electron_barriers_at_the_semiconductors_upper_and_lower_faces_from_the_field_in_its_middle_eV": [0.39, 0.19], "k_mesh": [4, 2, 1], "largest_force_eV_per_angstrom": 0.06, "relaxation_settled": true, "thickest_mixed_layer_angstrom": 0.2, "contact_atoms": 79, "contact_atoms_over_3.6_angstrom_from_the_semiconductors": 54, "structure_from_the_learned_potential": {"lattice_angstrom": [[8.349, 0.0, 0.0], [0.0, 12.523, 0.0], [-2.048, 4.943, 38.536]], "species": ["Ni", "Ni", "Ni", "Ni", "Ni", "Ni", "Sn", "Sn", "Ni", "Ni", "Sn", "Sn", "Sn", "Sn", "Sn", "Sn", "Ni", "Ni", "Ni", "Ni", "P", "P", "P", "P", "P", "P", "In", "In", "In", "In", "In", "In", "P", "P", "P", "P", "P", "P", "In", "In", "In", "In", "In", "In", "P", "P", "P", "P", "P", "P", "In", "In", "In", "In", "In", "In", "P", "P", "P", "P", "P", "P", "In", "In", "In", "In", "In", "In", "P", "P", "P", "P", "P", "P", "In", "In", "In", "In", "In", "In", "P", "P", "P", "P", "P", "P", "In", "In", "In", "In", "In", "In", "P", "P", "P", "P", "P", "P", "In", "In", "In", "In", "In", "In", "P", "P", "P", "P", "P", "P", "In", "In", "In", "In", "In", "In", "P", "P", "Sn", "P", "P", "Sn", "Sn", "Ni", "Ni", "Ni", "Ni", "Ni", "Ni", "Ni", "Ni", "Sn", "Sn", "Sn", "Sn", "Sn", "Sn", "Sn", "Sn", "Ni", "Ni", "Ni", "Ni", "Sn", "Sn", "Sn", "Sn", "Sn", "Sn", "Sn", "Sn", "Ni", "Ni", "Ni", "Ni", "Ni", "Ni", "Ni", "Ni", "Sn", "Sn", "Sn", "Sn", "Sn", "Sn", "Sn", "Sn", "Ni", "Ni", "Ni", "Ni", "Sn", "Sn", "Sn", "Sn", "Sn", "Sn", "Sn", "Sn"], "cartesian_positions_angstrom": [[0.007, 8.383, -16.043], [4.181, 8.384, -16.043], [6.268, 2.153, -15.947], [2.094, 2.154, -15.951], [6.268, 7.968, -14.593], [2.094, 7.968, -14.593], [8.354, 6.107, -14.562], [4.18, 6.108, -14.562], [0.01, 1.97, -14.331], [4.183, 1.97, -14.33], [2.092, 0.104, -14.177], [6.268, 0.104, -14.175], [2.093, 3.568, -13.618], [6.267, 3.568, -13.617], [0.005, 8.861, -13.343], [4.179, 8.86, -13.343], [6.271, 6.029, -12.881], [2.096, 6.029, -12.881], [0.004, 0.084, -12.696], [4.178, 0.082, -12.698], [8.347, 2.144, -12.084], [4.172, 2.142, -12.084], [0.0, 6.596, -11.932], [4.175, 6.595, -11.932], [8.354, 10.738, -11.701], [4.18, 10.738, -11.701], [6.258, 2.039, -10.472], [2.084, 2.04, -10.472], [2.09, 10.425, -10.277], [6.265, 10.425, -10.277], [6.258, 6.202, -10.27], [2.084, 6.201, -10.27], [6.265, 4.089, -8.892], [2.088, 0.036, -8.86], [2.091, 4.091, -8.892], [2.087, 8.312, -8.841], [6.262, 8.314, -8.841], [6.263, 0.037, -8.86], [4.174, 12.551, -7.388], [4.176, 4.154, -7.396], [4.174, 8.342, -7.363], [0.0, 12.55, -7.387], [0.001, 4.155, -7.397], [-0.001, 8.341, -7.363], [4.175, 2.092, -5.897], [4.175, 6.241, -5.916], [4.176, 10.447, -5.918], [0.001, 2.093, -5.898], [0.001, 6.241, -5.916], [0.001, 10.446, -5.918], [6.262, 10.436, -4.428], [6.262, 2.087, -4.428], [6.262, 6.262, -4.428], [2.087, 10.436, -4.428], [2.087, 2.087, -4.428], [2.087, 6.262, -4.428], [6.262, 0.0, -2.952], [6.262, 4.174, -2.952], [6.262, 8.349, -2.952], [2.087, 0.0, -2.952], [2.087, 4.174, -2.952], [2.087, 8.349, -2.952], [0.0, 8.349, -1.476], [0.0, 12.524, -1.476], [0.0, 4.174, -1.476], [4.174, 8.349, -1.476], [4.174, 12.524, -1.476], [4.174, 4.174, -1.476], [0.0, 10.436, 0.0], [0.0, 2.087, 0.0], [0.0, 6.262, 0.0], [4.174, 10.436, 0.0], [4.174, 2.087, 0.0], [4.174, 6.262, 0.0], [2.087, 6.262, 1.476], [2.087, 10.436, 1.476], [2.087, 2.087, 1.476], [6.262, 6.262, 1.476], [6.262, 10.436, 1.476], [6.262, 2.087, 1.476], [2.087, 8.349, 2.952], [2.087, 0.0, 2.952], [2.087, 4.174, 2.952], [6.262, 8.349, 2.952], [6.262, 0.0, 2.952], [6.262, 4.174, 2.952], [4.174, 4.174, 4.428], [4.174, 8.349, 4.428], [4.174, 12.524, 4.428], [0.0, 4.174, 4.428], [0.0, 8.349, 4.428], [0.0, 0.0, 4.428], [4.192, 6.272, 5.899], [4.177, 10.446, 5.92], [4.194, 2.068, 5.886], [-0.008, 6.269, 5.895], [-0.042, 10.432, 5.926], [0.009, 2.08, 5.932], [6.243, 2.015, 7.39], [6.273, 6.31, 7.388], [6.234, 10.449, 7.457], [2.134, 2.032, 7.375], [2.084, 6.338, 7.337], [2.069, 10.432, 7.364], [2.244, 4.21, 8.724], [6.245, 4.152, 8.793], [2.056, 12.482, 8.873], [2.097, 8.371, 8.873], [6.16, 8.342, 8.93], [6.26, 0.015, 8.997], [0.092, 4.086, 10.031], [8.315, 8.545, 10.299], [4.24, 4.455, 10.348], [4.116, 12.352, 10.429], [0.031, 0.043, 10.508], [4.084, 8.159, 10.557], [0.061, 6.204, 11.421], [0.659, 2.268, 11.853], [3.254, 2.147, 11.876], [0.029, 10.469, 12.04], [4.204, 10.313, 12.052], [2.358, 6.11, 12.615], [6.159, 5.971, 12.67], [0.098, 4.417, 12.834], [2.118, 10.457, 12.804], [6.287, 10.441, 12.801], [4.2, 4.36, 12.874], [0.026, 10.187, 14.26], [4.204, 10.198, 14.275], [2.162, 4.106, 14.434], [6.308, 4.069, 14.45], [6.282, 8.426, 14.381], [2.136, 8.461, 14.406], [0.049, 2.395, 14.432], [4.243, 2.338, 14.516], [2.122, 11.93, 14.888], [6.291, 11.894, 14.895], [0.058, 5.633, 15.084], [4.232, 5.592, 15.178], [4.218, 8.005, 15.959], [6.335, 1.742, 15.864], [0.04, 8.012, 15.929], [2.11, 1.768, 15.905], [4.212, 10.456, 16.802], [6.341, 4.125, 16.988], [0.043, 10.454, 16.793], [2.109, 4.127, 16.979], [4.216, 1.233, 17.45], [6.309, 7.484, 17.486], [0.04, 1.221, 17.455], [2.128, 7.483, 17.489], [4.218, 5.734, 17.719], [6.301, 12.045, 17.543], [0.047, 5.757, 17.672], [2.13, 12.041, 17.544], [4.216, 11.619, 19.122], [6.315, 5.338, 19.28], [0.041, 11.617, 19.122], [2.126, 5.337, 19.278], [4.223, 3.598, 19.429], [6.305, 9.899, 19.264], [0.044, 3.599, 19.444], [2.13, 9.898, 19.266], [4.221, 6.934, 19.991], [6.307, 0.736, 19.9], [0.046, 6.931, 19.982], [2.13, 0.734, 19.9], [4.219, 9.35, 20.816], [6.303, 3.085, 20.981], [0.044, 9.348, 20.815], [2.136, 3.084, 20.976], [4.22, 11.776, 21.65], [6.307, 5.473, 21.908], [0.045, 11.774, 21.65], [2.133, 5.473, 21.908], [4.219, 2.572, 22.547], [6.306, 8.718, 22.266], [0.047, 2.571, 22.548], [2.132, 8.718, 22.266]]}, "structure_relaxed_in_r2scan": {"lattice_angstrom": [[8.349, 0.0, 0.0], [0.0, 12.523, 0.0], [-2.046, 4.965, 38.545]], "species": ["Ni", "Ni", "Ni", "Ni", "Ni", "Ni", "Sn", "Sn", "Ni", "Ni", "Sn", "Sn", "Sn", "Sn", "Sn", "Sn", "Ni", "Ni", "Ni", "Ni", "P", "P", "P", "P", "P", "P", "In", "In", "In", "In", "In", "In", "P", "P", "P", "P", "P", "P", "In", "In", "In", "In", "In", "In", "P", "P", "P", "P", "P", "P", "In", "In", "In", "In", "In", "In", "P", "P", "P", "P", "P", "P", "In", "In", "In", "In", "In", "In", "P", "P", "P", "P", "P", "P", "In", "In", "In", "In", "In", "In", "P", "P", "P", "P", "P", "P", "In", "In", "In", "In", "In", "In", "P", "P", "P", "P", "P", "P", "In", "In", "In", "In", "In", "In", "P", "P", "P", "P", "P", "P", "In", "In", "In", "In", "In", "In", "P", "P", "Sn", "P", "P", "Sn", "Sn", "Ni", "Ni", "Ni", "Ni", "Ni", "Ni", "Ni", "Ni", "Sn", "Sn", "Sn", "Sn", "Sn", "Sn", "Sn", "Sn", "Ni", "Ni", "Ni", "Ni", "Sn", "Sn", "Sn", "Sn", "Sn", "Sn", "Sn", "Sn", "Ni", "Ni", "Ni", "Ni", "Ni", "Ni", "Ni", "Ni", "Sn", "Sn", "Sn", "Sn", "Sn", "Sn", "Sn", "Sn", "Ni", "Ni", "Ni", "Ni", "Sn", "Sn", "Sn", "Sn", "Sn", "Sn", "Sn", "Sn"], "cartesian_positions_angstrom": [[0.006, 8.387, -16.047], [4.174, 8.389, -16.046], [6.264, 2.173, -15.955], [2.088, 2.177, -15.959], [6.264, 7.983, -14.561], [2.09, 7.984, -14.557], [8.348, 6.124, -14.59], [4.181, 6.124, -14.591], [-0.002, 1.992, -14.319], [4.18, 1.991, -14.319], [2.09, 0.137, -14.142], [6.265, 0.13, -14.13], [2.088, 3.614, -13.644], [6.265, 3.615, -13.656], [0.002, 8.856, -13.325], [4.176, 8.854, -13.325], [6.264, 6.055, -12.856], [2.09, 6.062, -12.854], [0.005, 0.135, -12.659], [4.176, 0.13, -12.66], [8.354, 2.21, -12.087], [4.178, 2.205, -12.09], [0.002, 6.618, -11.946], [4.177, 6.616, -11.948], [8.352, 10.758, -11.707], [4.178, 10.755, -11.705], [6.266, 2.005, -10.502], [2.09, 1.996, -10.503], [2.089, 10.417, -10.294], [6.266, 10.418, -10.292], [6.264, 6.179, -10.284], [2.088, 6.179, -10.283], [6.264, 4.067, -8.898], [2.089, 0.018, -8.857], [2.09, 4.063, -8.901], [2.089, 8.302, -8.858], [6.263, 8.302, -8.858], [6.264, 0.022, -8.86], [4.177, 12.544, -7.389], [4.176, 4.145, -7.401], [4.176, 8.335, -7.373], [0.001, 12.544, -7.389], [0.003, 4.145, -7.402], [0.001, 8.335, -7.373], [4.175, 2.087, -5.893], [4.175, 6.238, -5.916], [4.175, 10.44, -5.916], [0.0, 2.087, -5.893], [0.001, 6.237, -5.916], [0.0, 10.44, -5.916], [6.262, 10.436, -4.428], [6.262, 2.087, -4.428], [6.262, 6.262, -4.428], [2.087, 10.436, -4.428], [2.087, 2.087, -4.428], [2.087, 6.262, -4.428], [6.262, 0.0, -2.952], [6.262, 4.174, -2.952], [6.262, 8.349, -2.952], [2.087, 0.0, -2.952], [2.087, 4.174, -2.952], [2.087, 8.349, -2.952], [0.0, 8.349, -1.476], [0.0, 12.524, -1.476], [0.0, 4.174, -1.476], [4.174, 8.349, -1.476], [4.174, 12.524, -1.476], [4.174, 4.174, -1.476], [0.0, 10.436, 0.0], [0.0, 2.087, 0.0], [0.0, 6.262, 0.0], [4.174, 10.436, 0.0], [4.174, 2.087, 0.0], [4.174, 6.262, 0.0], [2.087, 6.262, 1.476], [2.087, 10.436, 1.476], [2.087, 2.087, 1.476], [6.262, 6.262, 1.476], [6.262, 10.436, 1.476], [6.262, 2.087, 1.476], [2.087, 8.349, 2.952], [2.087, 0.0, 2.952], [2.087, 4.174, 2.952], [6.262, 8.349, 2.952], [6.262, 0.0, 2.952], [6.262, 4.174, 2.952], [4.174, 4.174, 4.428], [4.174, 8.349, 4.428], [4.174, 12.524, 4.428], [0.0, 4.174, 4.428], [0.0, 8.349, 4.428], [0.0, 0.0, 4.428], [4.198, 6.27, 5.89], [4.183, 10.448, 5.911], [4.19, 2.068, 5.881], [-0.004, 6.268, 5.882], [-0.032, 10.434, 5.918], [0.009, 2.081, 5.93], [6.24, 2.016, 7.391], [6.284, 6.292, 7.381], [6.241, 10.458, 7.449], [2.135, 2.029, 7.383], [2.086, 6.32, 7.328], [2.08, 10.431, 7.366], [2.248, 4.207, 8.723], [6.238, 4.148, 8.796], [2.059, 12.479, 8.884], [2.116, 8.358, 8.86], [6.202, 8.345, 8.899], [6.26, 0.013, 8.997], [0.095, 4.106, 10.024], [8.345, 8.553, 10.285], [4.237, 4.512, 10.362], [4.12, 12.34, 10.439], [0.031, 0.04, 10.511], [4.139, 8.188, 10.489], [0.049, 6.225, 11.395], [0.66, 2.264, 11.847], [3.279, 2.176, 11.835], [0.03, 10.456, 12.016], [4.203, 10.278, 12.032], [2.286, 6.097, 12.702], [6.172, 5.97, 12.691], [0.112, 4.402, 12.816], [2.113, 10.453, 12.798], [6.293, 10.428, 12.793], [4.167, 4.413, 12.911], [0.027, 10.151, 14.275], [4.206, 10.17, 14.281], [2.155, 4.068, 14.467], [6.293, 4.032, 14.459], [6.28, 8.433, 14.366], [2.133, 8.482, 14.398], [0.049, 2.328, 14.4], [4.228, 2.311, 14.495], [2.134, 11.914, 14.879], [6.285, 11.882, 14.873], [0.039, 5.601, 15.091], [4.233, 5.591, 15.209], [4.216, 8.003, 16.0], [6.324, 1.735, 15.852], [0.036, 8.001, 15.963], [2.111, 1.759, 15.913], [4.21, 10.482, 16.786], [6.329, 4.114, 16.995], [0.04, 10.49, 16.773], [2.115, 4.117, 17.0], [4.215, 1.25, 17.459], [6.302, 7.485, 17.519], [0.036, 1.242, 17.479], [2.129, 7.482, 17.522], [4.218, 5.773, 17.744], [6.301, 12.11, 17.546], [0.042, 5.798, 17.672], [2.123, 12.095, 17.555], [4.218, 11.596, 19.122], [6.324, 5.286, 19.305], [0.035, 11.582, 19.13], [2.114, 5.292, 19.308], [4.227, 3.573, 19.397], [6.303, 9.907, 19.236], [0.039, 3.572, 19.423], [2.128, 9.904, 19.237], [4.217, 6.931, 20.011], [6.304, 0.74, 19.911], [0.043, 6.929, 19.988], [2.131, 0.735, 19.909], [4.217, 9.374, 20.82], [6.297, 3.09, 21.004], [0.041, 9.373, 20.819], [2.14, 3.089, 20.987], [4.219, 11.819, 21.654], [6.302, 5.488, 21.94], [0.044, 11.815, 21.66], [2.135, 5.486, 21.941], [4.214, 2.584, 22.585], [6.306, 8.75, 22.28], [0.047, 2.578, 22.575], [2.129, 8.748, 22.281]]}}, {"contact_face": "(001)", "contact_strains_percent": [-2.9, -3.0], "area_angstrom2": 69.7, "formula": "In32Ni26P30Sn36", "electron_barrier_eV": 0.54, "hole_barrier_eV": 0.79, "interface_energy_J_per_m2": 0.84, "rough_electron_barriers_at_the_semiconductors_upper_and_lower_faces_from_the_field_in_its_middle_eV": [0.32, 0.76], "k_mesh": [4, 4, 1], "largest_force_eV_per_angstrom": 0.052, "relaxation_settled": true, "thickest_mixed_layer_angstrom": 0.0, "contact_atoms": 62, "contact_atoms_over_3.6_angstrom_from_the_semiconductors": 46, "structure_from_the_learned_potential": {"lattice_angstrom": [[8.349, 0.0, 0.0], [0.0, 8.349, 0.0], [0.346, 1.218, 39.328]], "species": ["Sn", "Sn", "Sn", "Ni", "Ni", "Ni", "Sn", "Sn", "Sn", "Ni", "Ni", "Sn", "Sn", "Ni", "Sn", "P", "P", "In", "In", "In", "In", "P", "P", "P", "P", "In", "In", "In", "In", "P", "P", "P", "P", "In", "In", "In", "In", "P", "P", "P", "P", "In", "In", "In", "In", "P", "P", "P", "P", "In", "In", "In", "In", "P", "P", "P", "P", "In", "In", "In", "In", "P", "P", "P", "P", "In", "In", "In", "In", "P", "P", "P", "P", "In", "In", "In", "In", "Ni", "Sn", "Sn", "Sn", "Ni", "Sn", "Sn", "Sn", "Ni", "Ni", "Ni", "Sn", "Sn", "Sn", "Sn", "Sn", "Sn", "Ni", "Ni", "Ni", "Ni", "Ni", "Ni", "Sn", "Sn", "Sn", "Sn", "Sn", "Sn", "Ni", "Ni", "Ni", "Sn", "Sn", "Sn", "Sn", "Sn", "Sn", "Ni", "Ni", "Ni", "Ni", "Ni", "Ni", "Sn", "Sn", "Sn"], "cartesian_positions_angstrom": [[4.4, 3.646, -15.867], [7.311, 0.874, -15.799], [1.711, 6.391, -15.802], [2.812, 1.972, -14.84], [0.008, 4.867, -14.786], [5.738, 7.587, -14.714], [6.682, 3.318, -13.83], [4.09, 5.973, -13.766], [1.398, 0.26, -13.726], [4.194, 3.491, -13.309], [7.274, 0.771, -13.256], [4.593, 0.89, -13.244], [1.616, 3.655, -13.205], [1.603, 6.163, -13.135], [7.388, 6.501, -12.896], [8.343, 2.019, -11.778], [4.173, 2.485, -11.374], [2.511, 6.199, -10.689], [5.631, 6.261, -10.499], [2.03, 1.937, -10.08], [6.341, 2.186, -10.062], [2.069, 4.228, -8.925], [6.266, 8.286, -8.892], [2.099, 8.102, -8.861], [6.287, 4.364, -8.797], [4.149, 4.17, -7.399], [4.19, 8.329, -7.381], [0.04, 4.246, -7.372], [-0.005, 8.3, -7.402], [4.173, 6.246, -5.893], [4.17, 2.079, -5.915], [0.004, 6.279, -5.856], [0.006, 2.09, -5.945], [6.262, 2.087, -4.428], [6.262, 6.262, -4.428], [2.087, 2.087, -4.428], [2.087, 6.262, -4.428], [6.262, 4.174, -2.952], [6.262, 0.0, -2.952], [2.087, 4.174, -2.952], [2.087, 0.0, -2.952], [0.0, 8.349, -1.476], [0.0, 4.174, -1.476], [4.174, 8.349, -1.476], [4.174, 4.174, -1.476], [0.0, 2.087, 0.0], [0.0, 6.262, 0.0], [4.174, 2.087, 0.0], [4.174, 6.262, 0.0], [2.087, 6.262, 1.476], [2.087, 2.087, 1.476], [6.262, 6.262, 1.476], [6.262, 2.087, 1.476], [2.087, 0.0, 2.952], [2.087, 4.174, 2.952], [6.262, 0.0, 2.952], [6.262, 4.174, 2.952], [4.174, 4.174, 4.428], [4.174, 8.349, 4.428], [0.0, 4.174, 4.428], [0.0, 0.0, 4.428], [4.174, 6.257, 5.881], [4.201, 2.094, 5.943], [-0.002, 6.264, 5.901], [-0.021, 2.081, 5.918], [6.284, 2.131, 7.468], [6.244, 6.298, 7.351], [2.072, 2.069, 7.372], [2.102, 6.228, 7.351], [2.266, -0.029, 8.823], [1.87, 4.154, 8.85], [6.171, 4.274, 8.921], [6.376, 8.341, 8.932], [0.199, 7.787, 10.202], [3.967, 4.123, 10.276], [4.311, 8.029, 10.411], [8.223, 4.764, 10.487], [0.643, 6.404, 12.451], [3.327, 6.189, 12.483], [6.285, 3.457, 12.659], [0.588, 0.724, 12.696], [3.756, 3.659, 12.724], [3.815, 1.176, 12.972], [1.226, 3.878, 13.142], [6.587, 6.784, 13.203], [2.304, 7.887, 14.154], [5.062, 5.176, 14.245], [7.899, 2.372, 14.284], [6.187, 0.742, 15.031], [0.653, 6.261, 15.102], [3.488, 3.502, 15.248], [1.225, 1.219, 15.804], [3.959, 6.825, 15.795], [6.761, 4.06, 15.796], [6.56, 6.642, 15.943], [1.008, 3.833, 15.944], [3.788, 1.028, 15.904], [2.646, 2.672, 17.62], [5.407, 8.253, 17.606], [8.189, 5.459, 17.617], [7.994, 8.056, 17.715], [2.432, 5.274, 17.747], [5.238, 2.481, 17.74], [5.734, 5.796, 18.382], [0.192, 3.008, 18.392], [2.96, 0.225, 18.387], [4.138, 4.176, 19.349], [6.932, 1.396, 19.344], [1.331, 6.976, 19.34], [2.534, 2.572, 20.327], [5.315, 8.139, 20.302], [8.081, 5.363, 20.314], [0.26, 0.311, 20.967], [3.024, 5.872, 20.935], [5.838, 3.085, 20.954], [5.627, 5.688, 21.081], [0.082, 2.91, 21.095], [2.856, 0.11, 21.075], [1.738, 1.74, 22.762], [4.501, 7.341, 22.726], [7.253, 4.549, 22.753], [7.059, 7.142, 22.946], [1.476, 4.352, 22.941], [4.326, 1.533, 22.925]]}, "structure_relaxed_in_r2scan": {"lattice_angstrom": [[8.349, 0.0, 0.0], [0.0, 8.349, 0.0], [0.341, 1.197, 39.338]], "species": ["Sn", "Sn", "Sn", "Ni", "Ni", "Ni", "Sn", "Sn", "Sn", "Ni", "Ni", "Sn", "Sn", "Ni", "Sn", "P", "P", "In", "In", "In", "In", "P", "P", "P", "P", "In", "In", "In", "In", "P", "P", "P", "P", "In", "In", "In", "In", "P", "P", "P", "P", "In", "In", "In", "In", "P", "P", "P", "P", "In", "In", "In", "In", "P", "P", "P", "P", "In", "In", "In", "In", "P", "P", "P", "P", "In", "In", "In", "In", "P", "P", "P", "P", "In", "In", "In", "In", "Ni", "Sn", "Sn", "Sn", "Ni", "Sn", "Sn", "Sn", "Ni", "Ni", "Ni", "Sn", "Sn", "Sn", "Sn", "Sn", "Sn", "Ni", "Ni", "Ni", "Ni", "Ni", "Ni", "Sn", "Sn", "Sn", "Sn", "Sn", "Sn", "Ni", "Ni", "Ni", "Sn", "Sn", "Sn", "Sn", "Sn", "Sn", "Ni", "Ni", "Ni", "Ni", "Ni", "Ni", "Sn", "Sn", "Sn"], "cartesian_positions_angstrom": [[4.386, 3.646, -15.862], [7.299, 0.887, -15.817], [1.709, 6.407, -15.802], [2.781, 1.972, -14.844], [-0.007, 4.857, -14.825], [5.73, 7.599, -14.728], [6.666, 3.325, -13.834], [4.076, 5.968, -13.81], [1.375, 0.267, -13.682], [4.195, 3.495, -13.293], [7.235, 0.789, -13.264], [4.539, 0.867, -13.256], [1.597, 3.675, -13.206], [1.596, 6.17, -13.173], [7.393, 6.491, -12.912], [8.348, 2.034, -11.784], [4.184, 2.448, -11.366], [2.526, 6.208, -10.718], [5.627, 6.259, -10.5], [2.035, 1.939, -10.06], [6.355, 2.188, -10.04], [2.08, 4.235, -8.929], [6.266, 8.278, -8.893], [2.094, 8.098, -8.867], [6.298, 4.37, -8.792], [4.158, 4.169, -7.399], [4.189, 8.329, -7.386], [0.051, 4.242, -7.369], [-0.007, 8.295, -7.402], [4.173, 6.248, -5.892], [4.169, 2.079, -5.914], [0.005, 6.277, -5.855], [0.007, 2.086, -5.945], [6.262, 2.087, -4.428], [6.262, 6.262, -4.428], [2.087, 2.087, -4.428], [2.087, 6.262, -4.428], [6.262, 4.174, -2.952], [6.262, 0.0, -2.952], [2.087, 4.174, -2.952], [2.087, 0.0, -2.952], [0.0, 8.349, -1.476], [0.0, 4.174, -1.476], [4.174, 8.349, -1.476], [4.174, 4.174, -1.476], [0.0, 2.087, 0.0], [0.0, 6.262, 0.0], [4.174, 2.087, 0.0], [4.174, 6.262, 0.0], [2.087, 6.262, 1.476], [2.087, 2.087, 1.476], [6.262, 6.262, 1.476], [6.262, 2.087, 1.476], [2.087, 0.0, 2.952], [2.087, 4.174, 2.952], [6.262, 0.0, 2.952], [6.262, 4.174, 2.952], [4.174, 4.174, 4.428], [4.174, 8.349, 4.428], [0.0, 4.174, 4.428], [0.0, 0.0, 4.428], [4.185, 6.259, 5.88], [4.21, 2.097, 5.943], [0.002, 6.269, 5.911], [-0.015, 2.083, 5.918], [6.294, 2.132, 7.469], [6.248, 6.302, 7.364], [2.081, 2.077, 7.367], [2.116, 6.241, 7.354], [2.268, -0.011, 8.824], [1.904, 4.159, 8.838], [6.221, 4.27, 8.938], [6.363, 8.351, 8.942], [0.199, 7.826, 10.208], [4.003, 4.138, 10.26], [4.295, 7.998, 10.414], [8.286, 4.844, 10.442], [0.665, 6.376, 12.457], [3.319, 6.181, 12.46], [6.256, 3.463, 12.692], [0.591, 0.742, 12.693], [3.735, 3.647, 12.707], [3.836, 1.166, 13.049], [1.22, 3.875, 13.157], [6.607, 6.75, 13.209], [2.286, 7.864, 14.159], [5.021, 5.181, 14.246], [7.892, 2.368, 14.299], [6.184, 0.711, 15.023], [0.627, 6.25, 15.109], [3.469, 3.488, 15.234], [1.21, 1.192, 15.786], [3.946, 6.825, 15.801], [6.73, 4.053, 15.785], [6.537, 6.618, 15.973], [0.985, 3.811, 15.932], [3.77, 1.028, 15.917], [2.646, 2.687, 17.615], [5.408, 8.262, 17.612], [8.215, 5.472, 17.626], [7.991, 8.067, 17.701], [2.446, 5.283, 17.742], [5.236, 2.498, 17.719], [5.733, 5.793, 18.377], [0.188, 3.01, 18.375], [2.957, 0.229, 18.384], [4.131, 4.171, 19.361], [6.91, 1.398, 19.325], [1.321, 6.97, 19.345], [2.515, 2.564, 20.332], [5.29, 8.134, 20.314], [8.066, 5.353, 20.331], [0.222, 0.297, 20.975], [2.999, 5.857, 20.958], [5.817, 3.064, 20.973], [5.597, 5.665, 21.08], [0.052, 2.886, 21.092], [2.809, 0.094, 21.082], [1.73, 1.741, 22.759], [4.5, 7.341, 22.712], [7.24, 4.546, 22.754], [7.049, 7.137, 22.951], [1.462, 4.342, 22.952], [4.323, 1.533, 22.936]]}}, {"contact_face": "(111)", "contact_strains_percent": [2.9, 0.0], "area_angstrom2": 87.1, "formula": "In40Ni26P36Sn41", "electron_barrier_eV": 0.38, "hole_barrier_eV": 0.95, "interface_energy_J_per_m2": 1.11, "rough_electron_barriers_at_the_semiconductors_upper_and_lower_faces_from_the_field_in_its_middle_eV": [0.56, 0.21], "k_mesh": [4, 4, 1], "largest_force_eV_per_angstrom": 0.054, "relaxation_settled": true, "thickest_mixed_layer_angstrom": 0.0, "contact_atoms": 67, "contact_atoms_over_3.6_angstrom_from_the_semiconductors": 48, "structure_from_the_learned_potential": {"lattice_angstrom": [[-8.349, -4.174, 0.0], [4.174, -8.349, 0.0], [2.117, 1.434, 37.724]], "species": ["Sn", "Sn", "Sn", "Sn", "Ni", "Ni", "Sn", "Sn", "Sn", "Ni", "Ni", "Ni", "Ni", "Sn", "Sn", "Sn", "Ni", "Sn", "Sn", "Sn", "Sn", "Ni", "Sn", "In", "In", "In", "In", "In", "P", "P", "P", "P", "P", "In", "In", "In", "In", "In", "P", "P", "P", "P", "P", "In", "In", "In", "In", "In", "P", "P", "P", "P", "P", "In", "In", "In", "In", "In", "P", "P", "P", "P", "P", "In", "In", "In", "In", "In", "P", "P", "P", "P", "P", "In", "In", "In", "In", "In", "P", "P", "P", "P", "P", "In", "In", "In", "In", "In", "P", "P", "P", "P", "P", "In", "In", "In", "In", "In", "P", "Sn", "Sn", "Sn", "Sn", "Sn", "Sn", "Ni", "Ni", "Sn", "Sn", "Ni", "Ni", "Ni", "Ni", "Sn", "Sn", "Sn", "Sn", "Ni", "Ni", "Sn", "Sn", "Sn", "Sn", "Ni", "Ni", "Ni", "Ni", "Sn", "Sn", "Sn", "Sn", "Ni", "Ni", "Sn", "Sn", "Sn", "Sn", "Ni", "Ni", "Ni", "Ni", "Sn", "Sn"], "cartesian_positions_angstrom": [[-0.174, -7.768, -20.921], [-2.037, -8.345, -15.827], [0.042, -2.072, -15.706], [-5.426, -5.017, -15.616], [0.442, -4.583, -15.781], [-1.602, -10.851, -15.754], [0.874, -7.103, -15.531], [-2.108, -4.979, -15.513], [-4.186, -11.138, -15.215], [-3.84, -6.786, -14.56], [2.469, -8.924, -14.319], [-6.483, -7.002, -14.041], [-0.154, -9.15, -14.018], [0.221, -4.694, -13.194], [-1.682, -11.075, -13.147], [-1.938, -7.656, -12.918], [-2.287, -5.128, -12.944], [-4.803, -8.687, -13.006], [-2.682, -2.57, -12.839], [0.233, -1.183, -12.663], [1.277, -7.519, -12.523], [-4.319, -11.135, -12.546], [-4.795, -5.458, -12.456], [-2.285, -6.041, -10.486], [-2.698, -10.505, -10.42], [2.667, -6.409, -10.258], [-1.656, -2.054, -10.246], [-6.582, -6.214, -10.234], [-2.151, -8.298, -9.087], [2.086, -4.237, -8.962], [-2.027, -4.15, -8.814], [-6.284, -4.103, -8.81], [2.143, -8.386, -8.736], [-0.094, -8.368, -7.488], [0.058, -4.259, -7.36], [-4.145, -12.525, -7.248], [-4.154, -8.3, -7.447], [-4.165, -4.14, -7.384], [-0.006, -6.333, -5.914], [0.021, -2.146, -5.897], [-4.169, -10.365, -5.904], [-4.175, -6.248, -5.931], [-0.01, -10.407, -5.925], [-2.087, -2.087, -4.428], [2.087, -6.262, -4.428], [-6.262, -6.262, -4.428], [-2.087, -10.436, -4.428], [-2.087, -6.262, -4.428], [2.087, -8.349, -2.952], [-6.262, -8.349, -2.952], [-6.262, -4.174, -2.952], [-2.087, -8.349, -2.952], [-2.087, -4.174, -2.952], [0.0, -4.174, -1.476], [-4.174, -12.524, -1.476], [-4.174, -8.349, -1.476], [-4.174, -4.174, -1.476], [0.0, -8.349, -1.476], [0.0, -2.087, 0.0], [-4.174, -10.436, 0.0], [-4.174, -6.262, 0.0], [0.0, -10.436, 0.0], [0.0, -6.262, 0.0], [2.087, -6.262, 1.476], [-6.262, -6.262, 1.476], [-2.087, -10.436, 1.476], [-2.087, -6.262, 1.476], [-2.087, -2.087, 1.476], [-6.262, -8.349, 2.952], [-6.262, -4.174, 2.952], [-2.087, -8.349, 2.952], [-2.087, -4.174, 2.952], [2.087, -8.349, 2.952], [0.0, 0.0, 4.428], [-4.174, -8.349, 4.428], [-4.174, -4.174, 4.428], [0.0, -8.349, 4.428], [0.0, -4.174, 4.428], [-4.152, -10.443, 5.925], [-4.145, -6.254, 5.893], [-0.088, -10.45, 5.894], [0.0, -6.263, 5.929], [0.019, -2.089, 5.908], [-6.209, -6.179, 7.364], [-2.12, -10.47, 7.486], [-2.086, -6.284, 7.416], [-2.144, -2.155, 7.28], [2.102, -6.247, 7.397], [-6.218, -8.261, 8.79], [-2.148, -8.356, 8.925], [2.123, -8.442, 8.733], [-2.218, -4.178, 8.862], [-6.257, -4.195, 9.057], [-0.031, -3.851, 10.191], [0.048, -8.392, 10.235], [-4.267, -8.311, 10.461], [-0.089, -0.644, 10.31], [-4.162, -4.099, 10.615], [0.707, -6.152, 11.27], [-3.231, -9.89, 12.824], [-0.11, -9.758, 12.849], [-3.62, -6.498, 12.846], [-1.371, -3.472, 12.836], [1.945, -3.256, 12.958], [2.928, -8.648, 12.99], [-3.927, -3.934, 13.144], [2.862, -6.251, 11.696], [-6.411, -4.25, 13.664], [-0.671, -6.3, 13.454], [-1.88, -8.321, 14.349], [0.266, -1.868, 14.452], [-2.442, -2.024, 14.65], [-4.401, -8.248, 14.787], [-4.037, -4.019, 15.783], [2.294, -5.909, 14.088], [-0.039, -9.027, 16.036], [-6.186, -6.878, 16.159], [-6.689, -4.345, 16.254], [-0.434, -6.471, 16.044], [-2.971, -10.184, 16.061], [-0.682, -3.809, 15.848], [-2.967, -6.921, 16.389], [3.288, -8.966, 16.442], [-2.612, -2.344, 17.289], [-4.626, -8.686, 17.515], [0.924, -4.338, 17.904], [-0.992, -10.892, 17.732], [-6.831, -4.419, 18.812], [-0.444, -6.59, 18.796], [3.048, -6.673, 19.297], [-3.773, -4.367, 19.153], [-3.094, -6.874, 19.042], [2.186, -13.296, 17.579], [-2.635, -9.389, 19.137], [-0.826, -2.926, 19.085], [-5.724, -7.256, 19.413], [0.591, -9.368, 19.351], [-1.068, -11.123, 20.468], [1.178, -5.106, 20.403], [-1.571, -5.026, 20.575], [-3.528, -11.408, 20.911], [3.084, -9.086, 21.685], [-3.221, -6.977, 21.624]]}, "structure_relaxed_in_r2scan": {"lattice_angstrom": [[-8.349, -4.174, 0.0], [4.174, -8.349, 0.0], [1.977, 1.581, 37.746]], "species": ["Sn", "Sn", "Sn", "Sn", "Ni", "Ni", "Sn", "Sn", "Sn", "Ni", "Ni", "Ni", "Ni", "Sn", "Sn", "Sn", "Ni", "Sn", "Sn", "Sn", "Sn", "Ni", "Sn", "In", "In", "In", "In", "In", "P", "P", "P", "P", "P", "In", "In", "In", "In", "In", "P", "P", "P", "P", "P", "In", "In", "In", "In", "In", "P", "P", "P", "P", "P", "In", "In", "In", "In", "In", "P", "P", "P", "P", "P", "In", "In", "In", "In", "In", "P", "P", "P", "P", "P", "In", "In", "In", "In", "In", "P", "P", "P", "P", "P", "In", "In", "In", "In", "In", "P", "P", "P", "P", "P", "In", "In", "In", "In", "In", "P", "Sn", "Sn", "Sn", "Sn", "Sn", "Sn", "Ni", "Ni", "Sn", "Sn", "Ni", "Ni", "Ni", "Ni", "Sn", "Sn", "Sn", "Sn", "Ni", "Ni", "Sn", "Sn", "Sn", "Sn", "Ni", "Ni", "Ni", "Ni", "Sn", "Sn", "Sn", "Sn", "Ni", "Ni", "Sn", "Sn", "Sn", "Sn", "Ni", "Ni", "Ni", "Ni", "Sn", "Sn"], "cartesian_positions_angstrom": [[0.195, -7.937, -21.311], [-2.041, -8.367, -15.853], [0.02, -2.082, -15.716], [-5.442, -5.076, -15.65], [0.418, -4.61, -15.809], [-1.61, -10.891, -15.773], [0.84, -7.116, -15.559], [-2.151, -4.96, -15.518], [-4.199, -11.146, -15.233], [-3.85, -6.796, -14.594], [2.464, -8.911, -14.39], [-6.491, -7.028, -14.088], [-0.151, -9.162, -14.062], [0.23, -4.713, -13.214], [-1.691, -11.093, -13.172], [-1.929, -7.633, -12.952], [-2.282, -5.111, -12.951], [-4.784, -8.679, -12.989], [-2.677, -2.554, -12.864], [0.212, -1.206, -12.658], [1.286, -7.52, -12.556], [-4.319, -11.142, -12.543], [-4.792, -5.493, -12.496], [-2.267, -6.023, -10.489], [-2.679, -10.501, -10.451], [2.689, -6.414, -10.263], [-1.806, -2.011, -10.233], [-6.49, -6.21, -10.246], [-2.148, -8.289, -9.095], [2.052, -4.249, -8.965], [-2.044, -4.125, -8.807], [-6.291, -4.094, -8.811], [2.117, -8.354, -8.712], [-0.118, -8.364, -7.466], [0.047, -4.252, -7.359], [-4.144, -12.523, -7.249], [-4.17, -8.301, -7.475], [-4.177, -4.133, -7.371], [-0.008, -6.324, -5.908], [0.014, -2.145, -5.887], [-4.174, -10.364, -5.906], [-4.175, -6.253, -5.934], [-0.012, -10.402, -5.913], [-2.087, -2.087, -4.428], [2.087, -6.262, -4.428], [-6.262, -6.262, -4.428], [-2.087, -10.436, -4.428], [-2.087, -6.262, -4.428], [2.087, -8.349, -2.952], [-6.262, -8.349, -2.952], [-6.262, -4.174, -2.952], [-2.087, -8.349, -2.952], [-2.087, -4.174, -2.952], [0.0, -4.174, -1.476], [-4.174, -12.524, -1.476], [-4.174, -8.349, -1.476], [-4.174, -4.174, -1.476], [0.0, -8.349, -1.476], [0.0, -2.087, 0.0], [-4.174, -10.436, 0.0], [-4.174, -6.262, 0.0], [0.0, -10.436, 0.0], [0.0, -6.262, 0.0], [2.087, -6.262, 1.476], [-6.262, -6.262, 1.476], [-2.087, -10.436, 1.476], [-2.087, -6.262, 1.476], [-2.087, -2.087, 1.476], [-6.262, -8.349, 2.952], [-6.262, -4.174, 2.952], [-2.087, -8.349, 2.952], [-2.087, -4.174, 2.952], [2.087, -8.349, 2.952], [0.0, 0.0, 4.428], [-4.174, -8.349, 4.428], [-4.174, -4.174, 4.428], [0.0, -8.349, 4.428], [0.0, -4.174, 4.428], [-4.137, -10.449, 5.915], [-4.11, -6.253, 5.883], [-0.051, -10.454, 5.891], [0.001, -6.262, 5.912], [0.041, -2.089, 5.907], [-6.168, -6.183, 7.364], [-2.089, -10.48, 7.468], [-2.067, -6.287, 7.431], [-2.108, -2.181, 7.299], [2.111, -6.291, 7.366], [-6.18, -8.306, 8.749], [-2.1, -8.375, 8.918], [2.124, -8.451, 8.742], [-2.126, -4.191, 8.901], [-6.198, -4.201, 9.034], [0.079, -3.76, 10.216], [0.081, -8.415, 10.28], [-4.236, -8.474, 10.392], [-0.053, -0.666, 10.294], [-4.103, -4.127, 10.617], [0.81, -6.15, 11.255], [-3.247, -9.913, 12.781], [-0.112, -9.787, 12.882], [-3.666, -6.585, 12.865], [-1.47, -3.516, 12.83], [1.797, -3.042, 12.914], [2.903, -8.71, 13.012], [-3.964, -3.993, 13.174], [3.011, -6.628, 11.504], [-6.451, -4.21, 13.718], [-0.666, -6.266, 13.484], [-1.886, -8.315, 14.313], [0.219, -1.83, 14.519], [-2.43, -2.05, 14.719], [-4.426, -8.345, 14.783], [-4.037, -4.011, 15.806], [2.225, -5.803, 13.683], [-0.034, -9.0, 16.056], [-6.193, -6.873, 16.102], [-6.656, -4.325, 16.28], [-0.4, -6.448, 16.131], [-2.928, -10.167, 16.049], [-0.653, -3.861, 15.794], [-2.978, -6.939, 16.354], [3.31, -8.988, 16.513], [-2.622, -2.309, 17.37], [-4.654, -8.626, 17.468], [1.004, -4.509, 17.793], [-1.027, -10.881, 17.736], [-6.932, -4.347, 18.833], [-0.514, -6.56, 18.752], [2.746, -6.379, 19.26], [-3.844, -4.325, 19.15], [-3.171, -6.831, 19.038], [2.071, -13.258, 17.494], [-2.729, -9.346, 19.14], [-0.798, -3.099, 19.047], [-5.816, -7.138, 19.357], [0.515, -9.299, 19.345], [-1.184, -11.049, 20.464], [0.954, -4.875, 20.388], [-1.731, -5.088, 20.581], [-3.735, -11.282, 20.826], [2.938, -8.963, 21.679], [-3.379, -6.928, 21.649]]}}], "notes_on_the_results": {"notes": ["the search could add or remove atoms at the chemical potentials given, as if from a reservoir, and the interface energy includes what that gained; had the two crystals been their only source, with pure elements left over, the same cells would give 1.09 J/m², or less if those elements reacted in turn"]}, "run_times": ["structure search with the learned potential PET-MAD, 4 runs (124 to 179 atoms): 688 to 1,036 s each on 16 vCPUs (AMD EPYC, Intel Xeon).", "r²SCAN relaxation in our DFT code, 3 runs (124 to 179 atoms): 243 to 409 s each on 16 vCPUs (AMD EPYC, Intel Xeon).", "r²SCAN single point in our DFT code (179 atoms): 257 s on 60 vCPUs (AMD EPYC).", "r²SCAN single point in our DFT code (124 atoms): 182 s on 16 vCPUs (AMD EPYC).", "r²SCAN single point in our DFT code (143 atoms): 182 s on 60 vCPUs (AMD EPYC)."]}